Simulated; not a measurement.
{"formula": "MgAg6Ga4", "space_group": "P-6m2", "property": "optical response and colour of a metal", "method": {"name": "r²SCAN", "program": "dft", "known_error": "In our tests on 21 metals, its reflectance near 633 nm missed the measured one by 4 percentage points in the median, but by 19 to 28 in copper, TiN and AuAl₂, and in an earlier test by 38 in VN."}, "notes": ["The spectrum is that of independent particles, without local fields or spin–orbit coupling. The free electrons' damping isn't calculated, but taken as 0.1 eV. The transitions between bands are smeared by 0.1 eV, and their lifetimes, which would smooth peaks and dips, are left out.", "A reflectance is a flat surface's at normal incidence, and the colour is that of its mirror reflection in daylight. They and ε are means over polarisations. The film is free-standing and has that mean ε, and the sunlight is AM1.5G. The sphere is far smaller than the wavelength, and a value for a range is a mean over photon energy. The dip is the lowest clear local minimum from 390 to 750 nm, and its place is only rough.", "r²SCAN puts the filled d bands of Ag too high, so any transitions from them begin too low, in a true metal by some tenths of an eV.", "The lowest plasmon is taken as the first energy at which ε₁ rises through zero with an ε₂ under 2, or under 5 if that zero is sharp. The strongest peak of energy loss can lie far higher. Over 8 eV ε₁ often grazes zero, so the plasmon can be many eV wide, and another zero could have counted. Its energy hasn't been tested against measurement."], "structure": {"cell": {"a": 8.745, "c": 2.924}, "sites": [["Mg", "1a", 0, 0, 0], ["Ag", "3j", 0.5155, 0.4845, 0], ["Ag", "3k", 0.173, 0.827, 0.5], ["Ga", "1c", "1/3", "2/3", 0], ["Ga", "3k", 0.8192, 0.1808, 0.5]], "relaxed_in": "r²SCAN", "starting_structure": "a calculated one from the Alexandria database"}, "values": {"unscreened_plasma_energy_of_free_electrons_eV": 6.72, "least_unscreened_plasma_energy_over_polarisations_eV": 6.48, "polarisation_of_plasmon_and_onset": "none, as they are those of the mean ε", "lowest_plasmon_eV": 11.07, "interband_onset_eV": null, "reflectance_percent": {"450 nm": 67, "550 nm": 63, "633 nm": 71, "650 nm": 74}, "permittivity_at_633_nm": {"ε1": -14, "ε2": 13}, "dip_in_reflectance": {"wavelength_nm": 560, "reflectance_percent": 63}, "interband_ε2": {"0.5 eV": 102, "0.75 eV": 69, "1 eV": 31, "1.25 eV": 19, "1.5 eV": 20, "2 eV": 12, "3 eV": 11, "5 eV": 3.7}, "plasmonic_quality_−ε1/ε2_at_633_nm": 1.1, "colour_CIELAB": {"L*": 84, "a*": 4, "b*": -2, "C*": 4}, "sunlight_absorbed_by_an_opaque_piece_percent": 24, "daylight_through_a_10_nm_film_percent": 27, "width_of_hyperbolic_range_eV": 0.0, "absorption_of_a_small_sphere_in_water_um2_per_um3": {"400 to 700 nm": 15, "700 to 1350 nm": 2.7}, "mean_interband_ε2_from_800_to_2500_nm": 43}, "ground_state": {"method": "r²SCAN", "program": "dft", "energy_above_hull_meV_per_atom": 40, "magnetic_order": "none"}, "notes_on_the_results": {"notes": ["The free electrons' plasma energy is 6.72 eV (6.8 across c and 6.5 along c). With the transitions between bands, the lowest plasmon lies at 11.07 eV, where the mean ε₁ rises through zero and ε₂, with the free electrons' part, is 1.4.", "The mean ε₂ of the transitions between bands is already over 1 at 0.3 eV, the lowest energy that is looked at, so no onset is given. A clear window, in which it stays under 1 just above the plasmon, is looked for only where the plasmon lies under 5 eV.", "At 633 nm, by axis, ε is −9.5 + 9.9i across c and −24 + 18i along c. Depending on the polarisation, it reflects 67% across c and 80% along c, a contrast of 13 points.", "The absorption of a small sphere of it in water has no strong, clear peak between 0.5 and 5 eV, but rises to 142 μm² per μm³ by 5 eV. The sphere's plasmon needs ε₁ near −3.5 and a small ε₂."]}, "run_times": {"this_property": ["r²SCAN single point with independent-particle optics (11 atoms, 375 k-points, 148 bands, k·p interpolation between the k-points): 2.8 min on 4 vCPUs (Intel Xeon)."]}}